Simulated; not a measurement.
{"formula": "FePdSbO6", "space_group": "P-31c", "property": "magnetic ordering temperature, exchange couplings and magnons", "method": {"name": "r²SCAN+U (U = 2.5 eV on Fe) fit to collinear orders' energies, with a classical Monte Carlo", "program": "The DFT code and UppASD 6.0.2", "known_error": "On oxides and fluorides with a U it was mostly too low, and came within a quarter of the measured ordering temperature for 7 of 9 in our first test but only 1 of 11 in a second, where it gave 0.1 to 2 times the measured one, and it was far too high for a ferromagnetic iodide."}, "notes": ["The couplings are from the energies of collinear orders, with the relaxed crystal held. 11 runs were made, in cells of up to 36 atoms. The k-meshes have 24 to 48 points.", "The magnons are from linear spin-wave theory without anisotropy.", "The Curie–Weiss temperature is much rougher than an ordering temperature, and can have the wrong sign where couplings compete.", "A coupling's neighbours are the number of such pairs that an atom of its first site has, on average.", "With the same couplings, quantum spins S would have mean-field and Curie–Weiss temperatures (S + 1)/S times as large as these classical ones.", "With a U the couplings and magnons may still be too strong. Classical spins order too low, which can hide that in the temperature.", "The values leave out spin–orbit coupling.", "The remaining notes are on the crystal's structure and ground state.", "In our tests on oxides, the gap in r²SCAN with a U missed measured ones by 0.5 eV on average, and was about as often too wide as too narrow.", "r²SCAN+U can choose the wrong magnetic order, or give one to a crystal that really has none."], "values": {"neel_temperature_K": 45, "mean_field_temperature_K": 61, "curie_weiss_temperature_K": -79, "model_keeps_the_order": true, "magnon_bandwidth_meV": 7.1, "fastest_magnon_speed_km_per_s": 4.7, "slowest_magnon_speed_km_per_s": 3.3, "mean_spins_with_what_they_induce_μB": {"Fe": 5.0}, "chief_couplings": [{"pair": "Fe–Fe", "distance_Å": 4.36, "neighbours": 2, "spins": "opposed", "J_meV": -1.35}, {"pair": "Fe–Fe", "distance_Å": 5.09, "neighbours": 6, "spins": "parallel", "J_meV": -0.38}, {"pair": "Fe–Fe", "distance_Å": 6.7, "neighbours": 6, "spins": "opposed", "J_meV": -2.55}, {"pair": "Fe–Fe", "distance_Å": 8.73, "neighbours": 2, "spins": "parallel", "J_meV": -0.03}]}, "structure": {"cell": {"a": 5.09, "c": 8.726}, "sites": [["Fe", "2b", 0, 0, 0], ["Pd", "2c", "1/3", "2/3", 0.25], ["Sb", "2d", "2/3", "1/3", 0.25], ["O", "12i", 0.001, 0.3402, 0.6275]], "relaxed_in": "r²SCAN+U (U = 2.5 eV on Fe)", "starting_structure": "a calculated one from the Alexandria database"}, "ground_state": {"method": "r²SCAN+U", "program": "dft", "energy_above_hull_meV_per_atom": 60, "magnetic_order": "antiferromagnetic"}, "notes_on_the_results": {"notes": ["They are fitted to E = −Σ J e·e over pairs of unit vectors, so a positive J favours parallel spins. There are 4 couplings, out to 8.7 Å, which take in those of longer bonds. The fit has no separate term for one bond within that reach. The fit misses the energies by 0.02 meV per spin, where those energies span 18 meV per spin.", "All of one atom's couplings add up to: Fe +15.7 meV. In such a sum each counts as positive where it favours this order. In the model, parallel spins lie 18 meV per spin above this order, with the structure held.", "In the model this order is stable against every small turn, so no spiral, canting or other order lies lower."]}, "run_times": {"this_property": ["r²SCAN+U single point, 2 runs (18 atoms, 48 k-points, spin-polarised): 12 s each on 4 vCPUs (AMD EPYC).", "r²SCAN+U single point, 9 runs (36 atoms, spin-polarised): from 14 s to 26 s (both of those: 24 k-points) on 16 vCPUs (AMD EPYC), summing to 2.8 min.", "UppASD, classical Heisenberg Monte Carlo temperature scan with the model's ground state and spin waves (2 spins and 16 couplings per cell, supercells of some thousands of spins): 20 s on 16 vCPUs (AMD EPYC).", "Together these used 52 vCPU-minutes."]}}